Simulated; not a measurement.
{"formula": "Na2BeB2O5", "space_group": "C2/c", "property": "point defect", "of": {"defect": "B on Be's site"}, "method": {"name": "HSE06 supercell at one k-point, with the atoms held where r²SCAN left them after a search in PBEsol, and corrected for its size", "program": "VASP 6.6.1, with our DFT code for the band gap and the permittivities, and pydefect 0.10.1 for the correction"}, "notes": ["Charges from +1 to −1 were calculated, in a supercell of 80 atoms whose images lie 9.7 Å apart. There, at one mean-value k-point, away from Γ, VASP relaxed twelve defect structures with PBEsol, and then, with r²SCAN, the best at each charge that the defect held. A relaxation stops, often at its first step in the second functional, once it is predicted to gain under 4 meV more in the first or 8 meV in the second, and that gain is counted. One that runs out of steps may have up to 50 meV left. The size correction (after Kumagai and Oba) uses a static permittivity of 4.6 to 6.1 by axis.", "Only the nearest neighbours are listed, so longer bonds may be left out.", "The remaining notes are on the crystal's structure and ground state.", "The gap in r²SCAN is typically 20 to 30% too narrow, by our tests."], "caution": "Some of these results are doubtful; see the notes after them.", "structure": {"cell": {"a": 5.782, "b": 8.143, "c": 8.868, "beta": 100.28}, "sites": [["Na", "8f", 0.0148, 0.1948, 0.0749], ["Be", "4e", 0, 0.7904, 0.25], ["B", "8f", 0.1652, 0.4928, 0.6768], ["O", "4e", 0, 0.4267, 0.25], ["O", "8f", 0.1559, 0.3277, 0.6588], ["O", "8f", 0.1697, 0.0888, 0.8722]], "relaxed_in": "r²SCAN", "starting_structure": "a measured one from the Crystallography Open Database"}, "values": {"host_band_gap_eV": 6.76, "stable_charges": null, "transition_levels": [{"charges": "+1/-1", "above_valence_band_eV": null, "below_conduction_band_eV": null}]}, "ground_state": {"method": "r²SCAN", "program": "our DFT code", "energy_above_hull_meV_per_atom": 0, "magnetic_order": "none"}, "notes_on_the_results": {"notes": ["VASP then ran HSE06 on three of the defect's structures and on the perfect cell, with the atoms held. Those are the states that were stable in r²SCAN or might become so, and the hybrid hasn't tested any other charge. The valence-band top is the perfect cell's highest level, moved by r²SCAN's step from its k-point to the true top, and the gap of 6.8 eV is HSE06's by our DFT code.", "As the Fermi level rises through the gap, the defect's charge seems to go from +1 to −1. (+1/−1) isn't settled: at a charge of 0, the study in r²SCAN, with self-interaction taken out, traps its electron, and the hybrid binds it less than that study does, and by under 0.6 eV if at all, on a structure from that study. Whatever that state's energy, the charges +1 and −1 cross 6.02 eV above the valence-band top and 0.74 eV below the conduction-band bottom, so the donor level is at least that deep. The charge of −1 may not be stable at all, since the state at a charge of 0 may lie lower.", "Counting from the valence-band top, the study from r²SCAN's energies, in the same gap, has (+1/0) at 5.18 eV; (0/−1) unsettled at 6.74 eV. That study's energy at a charge of 0 isn't plain r²SCAN's, whose self-interaction tends to spread a carrier. The trapped electron's energy is taken from its orbital, as calculated in the same structure without that carrier.", "At a charge of +1, it has 4 O at 1.49 Å, where Be had 4 O at 1.64 Å. At a charge of −1, it has 3 O at 1.47 to 1.57 Å and 1 B at 1.68 Å, where Be had 4 O at 1.64 Å (of which 1 O is now 3.38 Å away), and lies 0.9 Å off the site, and one O atom has moved 0.9 Å away from the defect's site.", "With self-interaction taken out, the study in r²SCAN traps an electron 1.58 eV from the conduction-band bottom, at a charge of 0. Methods can differ by half an eV or more on such a carrier, even on one structure.", "These further numbers aren't settled. A state at a charge of 0 isn't counted, since a carrier is bound less than in r²SCAN with its self-interaction taken out. If it is counted, then by HSE06's own states, at +1, 0 and −1, the metastable (+1/0) lies 0.47 eV below the conduction-band bottom.", "HSE06 often makes so wide a gap too narrow, by a few tenths of an eV or, in the widest, by over 2 eV, so levels may lie further from one edge or both than is given, and one just inside the true gap may be missed."], "on_the_method": {"known_error": "This sort of defect wasn't checked systematically, but donors' levels deeper than 0.1 eV were 0.3 eV from measured ones on average, and anion vacancies' 0.5 eV."}}, "run_times": {"this_property": ["Our DFT code, r²SCAN single point (20 atoms, 42 k-points): 16 s on 4 vCPUs (Intel Xeon).", "Our DFT code, HSE06 single point with band energies (20 atoms, 30 k-points, bands at 2 k-points): 78 s on 16 vCPUs (Intel Xeon).", "Our DFT code, r²SCAN single point with band energies (20 atoms, 108 k-points, bands at 4 k-points): 22 s on 4 vCPUs (Intel Xeon).", "Our DFT code, r²SCAN DFPT Γ-point phonons, permittivity and Born charges with their ground state (20 atoms, 42 k-points, further k-points of its own for the field's response): 41 s on 16 vCPUs (Intel Xeon).", "pydefect, finite-size charge corrections, 19 runs: 1 to 3 s each on 4 vCPUs (AMD EPYC), summing to 38 s.", "Its runs, timed or not, include those on the perfect crystal, and the semilocal search for the defect's structures."]}}